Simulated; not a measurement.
{"reaction": "ScFCl2 → ScCl2 + F", "what": "Loss of F from dichlorofluoroscandium as a radical, in the gas", "about": "Each species is calculated as one uncharged molecule in vacuum, in its lowest form found, whatever its form in a real solid, liquid or vapour. Molecules are chosen to fill series, and some have never been made.", "series": ["Loss of F from MFCl2 as a radical, in the gas", "Loss of X from ScCl2X as a radical, in the gas", "Loss of F from ScFZ2 as a radical, in the gas"], "method": {"program": "The DFT code, in Gaussian basis sets, with all electrons and scalar relativity (X2C).", "structures": "Shapes, conformers and spins were searched with the learned potential OrbMol-v2. The lowest few of each spin were then relaxed in PBE0-D3(BJ), which also gave the harmonic vibrations. That used x2c-TZVPPall on C and H, and the energies' basis on other atoms.", "energies": "Single points on those structures, each with a search for lower electronic states, in x2c-TZVPPall (quadruple zeta from K on) with added diffuse functions, and with no counterpoise correction. Open shells are unrestricted, and so is a singlet where that lowers it. Each species has the spin that is lowest in ωB97M-V, which is the main method. ωB97M(2) is a double hybrid. Its second-order term can fail badly for a partly filled d shell, above all in the first row.", "CCSD(T)": "On restricted Hartree–Fock orbitals, in x2c-TZVPPall, plus MP2's change on going to x2c-QZVPPall with added diffuse functions. Hf to Hg instead have cc-pwCVTZ-PP and cc-pwCVQZ-PP, with core potentials. The valence is correlated, with any shells just under it, and the rest is frozen. It isn't extrapolated to a complete basis.", "thermal_terms": "An ideal gas at 1 bar, of rigid rotors with PBE0-D3(BJ)'s unscaled harmonic vibrations. The entropy of modes under about 100 cm⁻¹ is damped by Grimme's formula. Only one conformer counts, so entropies and free energies of floppy molecules are rough. All the methods share these terms, and the spin–orbit shift.", "charges_and_bond_orders": "Intrinsic charges and spin populations come from the DFT code's own form of intrinsic atomic orbitals, and bond orders are Wiberg–Mayer indices in similar orbitals.", "spin_orbit_coupling": "Only degenerate radicals' first-order lowering is counted, from their PBE0 orbitals, or for a free atom from the DFT code's built-in PBE atom."}, "check_against_measurements": "This reaction counts as unchecked, as the check had too few cases like it. On 30 measured transition metals' bond enthalpies (nearly all to F, Cl or methyl, and none of them to Zr or Hf), ωB97M-V is off by a mean of 18 kJ/mol (4.8%), and passes the marks that were set beforehand.", "check_of_the_search": "Of 139 random reactions that were searched again, with 2.5 times the effort and other random starts, 0 of 263 species and 2 of 32 saddles came out over 4 kJ/mol lower. The largest fall in a barrier was 41 kJ/mol (13%). The reaction enthalpies moved by a mean of 0.1 kJ/mol (0.04%). That leaves out 1 whose repeat hadn't ended.", "products_less_reactants": {"enthalpy_at_298_K_kJ_per_mol": {"ωB97M-V": 642.4, "PBE0-D3(BJ)": 635.2, "r²SCAN-D4": 653.0, "ωB97M(2)": 647.5, "CCSD(T)": 655.0}, "agreement": "The 5 values agree on its sign. They span 20 kJ/mol, or 3% of ωB97M-V's.", "its_parts_kJ_per_mol": {"ωB97M-V electronic energy": 647.4, "spin–orbit shift": -1.7, "PBE0-D3(BJ) zero-point energy": -6.1, "heating to 298 K": 2.7}, "PBE0-D3(BJ)_entropy_at_298_K_J_per_mol_K": 130, "ωB97M-V_Gibbs_energy_at_1_bar_kJ_per_mol": {"298 K": 604, "500 K": 577, "700 K": 550}, "D3(BJ)_dispersion's_part_of_PBE0's_value_kJ_per_mol": 2.2}, "the_broken_bond_in_PBE0-D3(BJ)": {"ligand": "F", "distances_Å": {"Sc–F": 1.814}, "bond_order": 0.85, "relaxed_force_constant_N_per_m": 385, "ligand's_intrinsic_charge_e": -0.51, "ligand's_Bader_charge_e": -0.7, "electronic_energy_to_part_the_unrelaxed_fragments_kJ_per_mol": 642, "their_relaxation_afterwards_kJ_per_mol": {"the rest": -2, "the ligand": 0}}, "ceilings_on_the_rate": {"method": "A rough ceiling, as no path was searched: the equilibrium constant, times the rate at which the two products would rejoin if every collision of hard spheres 5 Å across did so, and at most kT/h. A barrier to rejoining, a change of spin or the need to line up makes the real rate lower, perhaps by powers of ten. It's the forward rate alone, in the high-pressure limit, so a small molecule at a reactor's pressure can be far slower, and a surface far faster. The rates aren't checked against measurements, and an error of 10 kJ/mol changes one 8-fold at 300 °C. The methods share their entropies, whose error can be tenfold too, and isn't in the spread.", "200 °C": {"log10_of_the_rate_per_s": {"ωB97M-V": -54.1, "PBE0-D3(BJ)": -53.3, "r²SCAN-D4": -55.3, "ωB97M(2)": -54.7, "CCSD(T)": -55.5}, "spread_across_methods_in_powers_of_ten": 2.2, "in_ωB97M-V": {"set_by": "the products' parting", "ΔH_kJ_per_mol": 643, "log10_of_the_prefactor_of_exp(−ΔH/RT)_per_s": 16.8}}, "300 °C": {"log10_of_the_rate_per_s": {"ωB97M-V": -41.7, "PBE0-D3(BJ)": -41.1, "r²SCAN-D4": -42.7, "ωB97M(2)": -42.2, "CCSD(T)": -42.9}, "spread_across_methods_in_powers_of_ten": 1.8, "in_ωB97M-V": {"set_by": "the products' parting", "ΔH_kJ_per_mol": 643, "log10_of_the_prefactor_of_exp(−ΔH/RT)_per_s": 16.8}}, "400 °C": {"log10_of_the_rate_per_s": {"ωB97M-V": -33.1, "PBE0-D3(BJ)": -32.5, "r²SCAN-D4": -33.9, "ωB97M(2)": -33.4, "CCSD(T)": -34.0}, "spread_across_methods_in_powers_of_ten": 1.5, "in_ωB97M-V": {"set_by": "the products' parting", "ΔH_kJ_per_mol": 643, "log10_of_the_prefactor_of_exp(−ΔH/RT)_per_s": 16.8}}}, "species": [{"species": "ScFCl2", "name": "dichlorofluoroscandium", "formula": "Cl2FSc", "spin": "singlet", "starts_relaxed": {"by the learned potential": 16, "by DFT, until clearly higher": 3}, "in_PBE0-D3(BJ)": {"bonds_to_the_centre": [{"ligand": "F", "count": 1, "distances_Å": {"Sc–F": 1.814}, "bond_order": 0.85, "relaxed_force_constant_N_per_m": 385, "ligand's_intrinsic_charge_e": -0.51}, {"ligand": "Cl", "count": 2, "distances_Å": {"Sc–Cl": 2.283}, "bond_order": 0.9, "relaxed_force_constant_N_per_m": 215, "ligand's_intrinsic_charge_e": -0.47}], "angles_degrees": {"Cl–Sc–Cl": [122], "Cl–Sc–F": [119]}, "centre's_charge_e": {"intrinsic": 1.45, "Bader": 2.08}, "dipole_moment_D": 0.39, "highest_filled_level_eV": -9.31, "orbital_gap_eV": 6.27, "zero_point_energy_kJ_per_mol": 11.3, "entropy_at_298_K_J_per_mol_K": 329, "strongest_harmonic_infrared_bands_[cm⁻¹,km/mol]": [[138, 4], [380, 18], [483, 216], [716, 229]], "atoms_Å": "Sc 0.000 0.000 0.000; F 0.773 -1.069 -1.245; Cl 0.117 2.265 -0.261; Cl -1.056 -0.967 1.778"}}, {"species": "ScCl2", "name": "scandium dichloride", "formula": "Cl2Sc", "spin": "doublet", "⟨S²⟩_in_ωB97M-V": 0.751, "starts_relaxed": {"by the learned potential": 8, "by DFT, until clearly higher": 3}, "in_PBE0-D3(BJ)": {"bonds_to_the_centre": [{"ligand": "Cl", "count": 2, "distances_Å": {"Sc–Cl": 2.284}, "bond_order": 0.89, "relaxed_force_constant_N_per_m": 189, "ligand's_intrinsic_charge_e": -0.49}], "angles_degrees": {"Cl–Sc–Cl": [135]}, "centre's_charge_e": {"intrinsic": 0.98, "Bader": 1.46}, "centre's_intrinsic_spin_population": 1.03, "dipole_moment_D": 3.52, "highest_filled_level_eV": -5.46, "orbital_gap_eV": 2.85, "zero_point_energy_kJ_per_mol": 5.2, "entropy_at_298_K_J_per_mol_K": 300, "strongest_harmonic_infrared_bands_[cm⁻¹,km/mol]": [[350, 75], [462, 177]], "atoms_Å": "Sc 0.000 0.000 0.000; Cl 2.242 -0.283 -0.335; Cl -1.872 -0.150 -1.300"}}, {"species": "F", "name": "fluorine atom", "formula": "F", "smiles": "[F]", "spin": "doublet", "⟨S²⟩_in_ωB97M-V": 0.752}], "run_times": ["search over shapes, conformers and spins, with the learned potential OrbMol-v2, 2 runs (3 to 4 atoms): 13 to 15 s each on 4 vCPUs (AMD EPYC).", "PBE0-D3(BJ) relaxations and vibrations, in the DFT code, 3 runs (1 to 4 atoms): 4 to 293 s each on 4 vCPUs (AMD EPYC).", "single points in four functionals, with PBE0's charges and bond orders, in the DFT code, 3 runs (1 to 4 atoms): 3 to 111 s each on 4 vCPUs (AMD EPYC).", "CCSD(T) in a triple-zeta basis, and MP2 in a quadruple-zeta one, in the DFT code (4 atoms): 21 s on 8 vCPUs (AMD EPYC).", "CCSD(T) in a triple-zeta basis, and MP2 in a quadruple-zeta one, in the DFT code, 2 runs (1 to 3 atoms): 4 to 61 s each on 4 vCPUs (AMD EPYC).", "PBE0-D3(BJ) single points of the two unrelaxed fragments, in the DFT code (3 atoms): 14 s on 4 vCPUs (AMD EPYC)."]}